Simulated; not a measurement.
{"formula": "Ga2SbAs", "space_group": "I-42d", "property": "refractive index and optical absorption", "method": {"name": "r²SCAN+rVV10 by independent particles, moved to HSE06's gap, without excitons, local fields, phonons or spin–orbit coupling", "program": "dft", "known_error": "In our tests on 54 crystals with direct gaps over 1.2 eV, it missed the refractive index measured below the gap by 3% on average, while Abbe numbers were about a quarter too high, and absorption near the edge was often only half the measured."}, "notes": ["The onsets share the error of HSE06's gap. In our tests on 150 semiconductors to which it gave 1 to 4 eV, HSE06 missed the measured gap by 0.3 eV on average, and was up to about 1 eV too narrow in ionic ones.", "The remaining notes are on the crystal's structure and ground state.", "Without spin–orbit coupling, a narrow gap in r²SCAN+rVV10 of a compound of Sb, Te, Hg or Tl can be too wide as well as too narrow.", "With spin–orbit coupling a gap in r²SCAN+rVV10 is usually too narrow, so it needn't be nearer the real one than the gap without."], "caution": "Some of these results are doubtful; see the notes after them.", "values": {"refractive_index_at_long_wavelengths": 3.52, "electronic_permittivity": 12.4, "refractive_index_at_589_nm": 4.31, "refractive_index_at_589_nm_by_polarisation": {"across c": 4.31, "along c": 4.33}, "birefringence_at_long_wavelengths": 0.001, "birefringence_at_589_nm": 0.018, "abbe_number": null, "onset_of_direct_absorption_at_1_per_μm_eV": 1.17, "onset_above_band_gap_eV": 0.1, "onset_of_direct_absorption_at_10_per_μm_eV": 2.27, "direct_absorption_at_589_nm_per_μm": 6.4, "efficiency_of_an_ideal_solar_cell_0.5_μm_thick_by_direct_absorption_percent": 28.8}, "structure": {"cell": {"a": 5.88, "c": 11.716}, "sites": [["Ga", "8d", 0.2749, 0.25, 0.125], ["Sb", "4a", 0, 0, 0], ["As", "4b", 0, 0, 0.5]], "relaxed_in": "r²SCAN+rVV10", "starting_structure": "a calculated one from the Alexandria database"}, "ground_state": {"method": "r²SCAN+rVV10", "program": "dft", "energy_above_hull_meV_per_atom": 16, "magnetic_order": "none"}, "notes_on_the_results": {"notes": ["Every transition is moved up by 0.38 eV, which makes the least direct gap 1.07 eV, as in HSE06. That is also its band gap.", "The transition across r²SCAN+rVV10's least direct gap, at Γ, is allowed: its Kane energy 2|p|²/m is 6.0 eV, as a mean over polarisations (0.00 across c and 18 along c). Another strong transition lies only 0.04 eV higher, and isn't counted.", "The polarisations' onsets lie close together: their spread, from where one reaches 1 per μm to where all do, is 0.06 eV.", "Up to 8 eV, the mean ε₂, smoothed, has peaks of 15 at 2.6 eV and 25 at 4.5 eV.", "Light of 589 nm lies above the direct gap, so the index there is the real part of a complex one, which we haven't tested and which can change fast with the wavelength. The mean index rises by 0.5900 from 656 to 486 nm, for an Abbe number of 5.6, which doesn't count, since the crystal absorbs at or near those wavelengths.", "Sunlight (AM1.5G) offers 44.9 mA/cm² above the band gap of 1.07 eV, of which a film 500 nm thick on a mirror, with no reflection at its front, absorbs 40.4. With only the radiative loss of a perfect absorber with that gap, a film's efficiency would be 28.8%.", "Spin–orbit coupling, which is left out, narrows the least direct gap by 0.17 eV, and may move the onsets by as much. The absorption at 589 nm could then be much stronger."]}, "run_times": {"this_property": ["HSE06 single point with band energies (8 atoms, 75 k-points, bands at 3 k-points): 40 s on 16 vCPUs (AMD EPYC).", "r²SCAN+rVV10 single point with independent-particle optics, 2 runs (8 atoms, 144 k-points): 26 s (1 k-point for the optics, 13 empty bands) and 3.0 min (38 empty bands) on 4 vCPUs (AMD EPYC).", "Together these used 24 vCPU-minutes."]}}